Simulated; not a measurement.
{"series": "Loss of NMe3 from Al(NMe3)Z3 as a neutral molecule, in the gas", "what_changes": "the ligand Z, which stays", "about": "These values are gathered from the members' own records, and the series may have further members that aren't given here. A pair of members is compared in the methods that have both. The methods disagree on it if two put it in opposite orders, each by more than any stated margin, and it's otherwise too close to tell if one is within that margin. Signs are counted likewise. A percentage is null where the mean size is within the margin. Agreement between methods doesn't show that they're right.", "quantities": [{"quantity": "the reaction's enthalpy at 298 K, in kJ/mol", "methods_and_checks": ["Single points, in Gaussian bases, on PBE0-D3(BJ) structures, with shared vibrational and spin–orbit terms. CCSD(T) is in a triple-zeta basis, with MP2's correction to quadruple zeta. A member may never have been made. The check that follows covers only the members that are marked as within it. On 25 measured binding enthalpies of neutral ligands (mostly CO on transition metals, and amines and ethers on group 13), ωB97M-V is off by a mean of 13 kJ/mol (12%), and misses the marks that were set beforehand."], "members": [{"member": "AlH3(NMe3) (Z = H)", "note": "It's within the check.", "ωB97M-V": 136.2, "PBE0-D3(BJ)": 136.3, "r²SCAN-D4": 139.1, "ωB97M(2)": 137.0, "CCSD(T)": 138.4}, {"member": "AlMe3(NMe3) (Z = Me)", "note": "It's within the check.", "ωB97M-V": 116.6, "PBE0-D3(BJ)": 112.6, "r²SCAN-D4": 115.1, "ωB97M(2)": 116.8, "CCSD(T)": 120.6}, {"member": "AlEt3(NMe3) (Z = Et)", "note": "It's within the check.", "ωB97M-V": 115.9, "PBE0-D3(BJ)": 110.8, "r²SCAN-D4": 112.9, "ωB97M(2)": 115.3, "CCSD(T)": 119.5}, {"member": "AlF3(NMe3) (Z = F)", "note": "It's within the check.", "ωB97M-V": 191.1, "PBE0-D3(BJ)": 187.9, "r²SCAN-D4": 192.9, "ωB97M(2)": 191.5, "CCSD(T)": 191.2}, {"member": "AlCl3(NMe3) (Z = Cl)", "note": "It's within the check.", "ωB97M-V": 183.9, "PBE0-D3(BJ)": 181.2, "r²SCAN-D4": 179.4, "ωB97M(2)": 185.7, "CCSD(T)": 184.8}, {"member": "AlBr3(NMe3) (Z = Br)", "note": "It's within the check.", "ωB97M-V": 178.8, "PBE0-D3(BJ)": 175.5, "r²SCAN-D4": 171.2, "ωB97M(2)": 180.5, "CCSD(T)": 183.0}], "agreement": {"margin": 4.0, "all methods": {"on_each_member's_sign": {"agree": 6, "disagree": 0}, "on_each_pair's_order": {"agree": 13, "disagree": 0, "too_close_to_tell": 2}}, "PBE0-D3(BJ) against ωB97M-V": {"on_each_member's_sign": {"agree": 6, "disagree": 0}, "on_each_pair's_order": {"agree": 14, "disagree": 0, "too_close_to_tell": 1}, "mean_difference": -3.03, "mean_absolute_difference_as_percent_of_the_mean_size": 2.0, "mean_absolute_difference_in_changes_between_members_as_percent_of_their_mean_size": 4.8}, "r²SCAN-D4 against ωB97M-V": {"on_each_member's_sign": {"agree": 6, "disagree": 0}, "on_each_pair's_order": {"agree": 14, "disagree": 0, "too_close_to_tell": 1}, "mean_difference": -1.98, "mean_absolute_difference_as_percent_of_the_mean_size": 2.3, "mean_absolute_difference_in_changes_between_members_as_percent_of_their_mean_size": 11.7}, "ωB97M(2) against ωB97M-V": {"on_each_member's_sign": {"agree": 6, "disagree": 0}, "on_each_pair's_order": {"agree": 14, "disagree": 0, "too_close_to_tell": 1}, "mean_difference": 0.717, "mean_absolute_difference_as_percent_of_the_mean_size": 0.6, "mean_absolute_difference_in_changes_between_members_as_percent_of_their_mean_size": 2.7}, "CCSD(T) against ωB97M-V": {"on_each_member's_sign": {"agree": 6, "disagree": 0}, "on_each_pair's_order": {"agree": 13, "disagree": 0, "too_close_to_tell": 2}, "mean_difference": 2.5, "mean_absolute_difference_as_percent_of_the_mean_size": 1.6, "mean_absolute_difference_in_changes_between_members_as_percent_of_their_mean_size": 5.0}}}, {"quantity": "the length of the bond that breaks, in Å", "methods_and_checks": ["Relaxed in PBE0-D3(BJ), in the DFT code. On 33 measured gas-phase bond lengths, PBE0-D3(BJ) is off by a mean of 0.009 Å (0.5%), and passes the marks that were set beforehand."], "members": [{"member": "AlH3(NMe3) (Z = H)", "PBE0-D3(BJ)": 2.051}, {"member": "AlMe3(NMe3) (Z = Me)", "PBE0-D3(BJ)": 2.093}, {"member": "AlEt3(NMe3) (Z = Et)", "PBE0-D3(BJ)": 2.085}, {"member": "AlF3(NMe3) (Z = F)", "PBE0-D3(BJ)": 1.984}, {"member": "AlCl3(NMe3) (Z = Cl)", "PBE0-D3(BJ)": 2.004}, {"member": "AlBr3(NMe3) (Z = Br)", "PBE0-D3(BJ)": 2.013}]}]}